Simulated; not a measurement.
{"formula": "CeEr3S6", "space_group": "P2_1/m", "property": "relaxed structure and formation energy", "method": {"name": "r²SCAN", "program": "our DFT code", "known_error": "On compounds of trivalent lanthanides with 4f in the core in our tests, it missed measured volumes by 1.5% and five formation enthalpies by 0.1 eV per atom on average."}, "notes": ["A learned potential took the relaxation's first steps, and DFT finished it. No distortion of lower symmetry was looked for, except any that an order of spins or orbitals brings, so the crystal may be unstable against one.", "The hull is built from a list of measured and predicted phases of these elements, in the same method. Most of those were relaxed by a learned potential and then loosely by DFT, which in a few left the potential's cell as it was.", "A label such as Er1 counts that element's sites, in the structure's order.", "Our list of phases has no other structure of this formula, so none was compared.", "Er is calculated as trivalent, with its 4f electrons held in the core, so their moment and levels are left out. Its PAW file is pslibrary's, regenerated with an added f projector that was set by agreement with VASP.", "Holding 4f in the core leaves false steps in formation energy from one lanthanide to the next. The energy above the hull mostly cancels these steps. r²SCAN leaves the 4f electron of trivalent Ce at the Fermi level, which can make an insulator a metal. A partly filled 4f shell has several states in r²SCAN, and a calculation can end in one that is up to 0.1 eV per atom above the lowest. A frozen 4f shell overstates the lanthanides' contraction. In our r²SCAN tests against measured cells, insulators' volumes were typically 2% too large with Pr or Nd and 1 to 2% too small with Dy to Tm, against 0.5% too large with Y, La or Lu.", "Beside the open 4f shell of trivalent Ce, Eu or Yb, the gap in r²SCAN usually opens at the 4f levels, and was 4 to 8 times too narrow in our tests on five oxides.", "r²SCAN can choose the wrong magnetic order, or give one to a crystal that really has none.", "The moment on Ce is the spin alone, without the orbital moment, which opposes the spin and is usually larger."], "caution": "Some of these results are doubtful; see the notes after them.", "values": {"formation_energy_eV_per_atom": -2.428, "energy_above_hull_meV_per_atom": 0, "band_gap_eV": 0.45, "gap_is_direct": true, "least_direct_gap_eV": 0.45, "density_g_per_cm3": 5.96, "volume_Å3_per_atom": 23.26, "magnetic_order_without_the_4f_moments_of_Er": "ferromagnetic", "kind_of_order_is_decided_in_this_method": false, "net_moment_without_the_4f_moments_of_Er_μB_per_formula_unit": 1.0, "dimensions_of_bonding": 3, "is_polar": false, "nearest_neighbours_Å": {"Er–S": 2.63, "Ce–S": 2.91}, "neighbours": {"Ce": "8 S at 2.91 to 3.04 Å", "Er1 and Er2": "6 S at 2.63 to 2.76 Å [ErS₆ octahedron, angles 83 to 99°]", "Er3": "7 S at 2.67 to 2.90 Å", "S1": "2 Er at 2.90 Å and 3 Ce (2 at 2.91 and 1 at 2.95 Å)", "S2 and S3": "4 Er at 2.65 to 2.87 Å", "S4": "3 Er (2 at 2.75 and 1 at 2.84 Å) and 2 Ce at 3.04 Å", "S5": "3 Er (2 at 2.63 and 1 at 2.70 Å) and 1 Ce at 2.99 Å", "S6": "3 Er (1 at 2.69 and 2 at 2.76 Å) and 2 Ce at 3.04 Å"}, "shortest_distances_of_other_pairs_Å": {"Ce–Er": 3.96, "Ce–Ce": 3.96, "Er–Er": 3.96}, "lowest_mixture_of_other_formulas": [{"formula": "Er2S3", "space_group": "Ia-3", "share_of_atoms": 0.5, "formation_energy_eV_per_atom": -2.407, "structure_is_by_analogy": true}, {"formula": "CeErS3", "space_group": "Cmcm", "share_of_atoms": 0.5, "formation_energy_eV_per_atom": -2.424, "structure_is_by_analogy": true}], "energy_above_that_mixture_meV_per_atom": -12}, "structure": {"cell": {"a": 11.007, "b": 3.965, "c": 11.265, "beta": 108.86}, "sites": [["Ce", "2e", 0.0498, 0.25, 0.1949], ["Er", "2e", 0.1611, 0.25, 0.5872], ["Er", "2e", 0.4429, 0.25, 0.3333], ["Er", "2e", 0.679, 0.25, 0.0012], ["S", "2e", 0.12, 0.25, 0.9633], ["S", "2e", 0.3935, 0.25, 0.5576], ["S", "2e", 0.478, 0.25, 0.1116], ["S", "2e", 0.7318, 0.25, 0.7709], ["S", "2e", 0.8025, 0.25, 0.2511], ["S", "2e", 0.918, 0.25, 0.5922]], "relaxed_in": "r²SCAN", "before_relaxation": {"source": "a calculated one from the Materials Project", "space_group": "P2_1/m", "cell": {"a": 11.004, "b": 3.949, "c": 11.262, "beta": 108.67}, "sites": [["Ce", "2e", 0.0501, 0.25, 0.1946], ["Er", "2e", 0.161, 0.25, 0.5874], ["Er", "2e", 0.4428, 0.25, 0.3334], ["Er", "2e", 0.6791, 0.25, 0.0007], ["S", "2e", 0.1203, 0.25, 0.9646], ["S", "2e", 0.3935, 0.25, 0.558], ["S", "2e", 0.4784, 0.25, 0.112], ["S", "2e", 0.732, 0.25, 0.7702], ["S", "2e", 0.8035, 0.25, 0.2503], ["S", "2e", 0.9178, 0.25, 0.5922]]}}, "notes_on_the_results": {"notes": ["One compound that might be among its lowest competing phases, CeErS₃ (from the Materials Project, space group Pnma, with 60 atoms in its primitive cell), went uncalculated, so the energy above the hull may be too low.", "The formation energy is relative to fcc Ce, hcp Er (taken without spin, though weak 5d moments would lower it by about 20 meV per atom) and orthorhombic S₈.", "The Er₂S₃ in the mixture lies 11 meV per atom below a measured form, which is in space group P2_1/m (COD 1526828).", "The relaxed crystal is itself among the listed phases, one from the Materials Project, and the Materials Project or the COD lists a sample in its space group.", "The magnetic order is undecided, since the lowest states are too close to rank with confidence.", "The gap depends on the order: in r²SCAN and on the same k-points, another state, with opposed spins and no net moment, has a gap that is 0.06 eV wider.", "The band gap is direct, at Γ. Both edges of the gap belong to the majority spin. The valence bands are as high at a point near k = (0.33, 0.07, −0.12), to within 0.01 eV. Here k is in the reciprocal axes of the conventional cell."]}, "run_times": {"relaxation_and_ground_state": ["The learned potential PET-OMat, first guess at the structure, which DFT may not use (20 atoms): 9 s on 4 vCPUs (AMD EPYC).", "Our DFT code, r²SCAN single point (20 atoms, 24 k-points, spin-polarised): 69 s on 4 vCPUs (AMD EPYC).", "Our DFT code, r²SCAN single point, 18 runs: from 14 s (20 atoms, 90 k-points, light settings) to 20 min (40 atoms, 48 k-points, spin-polarised) on 16 vCPUs, summing to 77 min.", "Our DFT code, r²SCAN single point (40 atoms, 48 k-points, spin-polarised, light settings): 7.0 min on 32 vCPUs (AMD EPYC).", "Our DFT code, r²SCAN relaxation (20 atoms, 90 k-points, spin-polarised, 8 steps): 5.5 min on 16 vCPUs (AMD EPYC).", "Our DFT code, r²SCAN relaxation, 2 runs (40 atoms, spin-polarised): 15 min (24 k-points, 5 steps) and 29 min (48 k-points, 4 steps) on 32 vCPUs (AMD EPYC).", "Our DFT code, r²SCAN relaxation, with its SCF unconverged, 2 runs (40 atoms, spin-polarised): 3.8 min (24 k-points) and 17 min (48 k-points) on 16 vCPUs (AMD EPYC).", "Our DFT code, r²SCAN single point with band energies, 2 runs (20 atoms, 90 k-points, spin-polarised): 8.4 min (bands at 44 k-points) and 9.7 min (bands at 187 k-points) on 16 vCPUs (AMD EPYC).", "Together these used 59 vCPU-hours."]}}